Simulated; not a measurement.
{"formula": "C11H15N5OS2", "space_group": "P-1", "property": "spin–orbit splittings at the band edges", "method": {"name": "r²SCAN with spin–orbit coupling", "program": "dft", "known_error": "In our tests on 11 semiconductors with no atom heavier than tellurium, r²SCAN's split-off energies were typically 5% under the measured ones (in Carrier and Wei, arXiv:cond-mat/0403409), while its gaps are usually too narrow, and its spin splittings have had only one test against measurement (Sakano et al., arXiv:1205.3005)."}, "notes": ["The bands, and so the gap, were made self-consistent with spin–orbit coupling, with no atom moved.", "The crystal has an inversion, which with time reversal keeps every level twofold, so no band's spins are split.", "Coordinates of k are in the reciprocal axes of the conventional cell.", "The remaining notes are on the crystal's structure and ground state.", "In a crystal of molecules, the gap in r²SCAN+rVV10 was typically 35 to 45% narrower than by G₀W₀ in our tests."], "structure": {"cell": {"a": 8.701, "b": 9.85, "c": 9.91, "alpha": 58.38, "beta": 80.76, "gamma": 68.77}, "sites": [["C", "2i", 0.0054, 0.2051, 0.0454], ["C", "2i", 0.0645, 0.849, 0.7902], ["C", "2i", 0.0447, 0.6519, 0.7208], ["C", "2i", 0.1688, 0.7076, 0.758], ["C", "2i", 0.2061, 0.6067, 0.374], ["C", "2i", 0.2735, 0.7751, 0.6142], ["C", "2i", 0.3012, 0.4183, 0.3123], ["C", "2i", 0.2995, 0.171, 0.5858], ["C", "2i", 0.2801, 0.5586, 0.902], ["C", "2i", 0.315, 1.0042, 0.1516], ["C", "2i", 0.4544, 0.0894, 0.6843], ["H", "2i", 0.0285, 0.2441, 0.3869], ["H", "2i", -0.0401, 0.6142, 0.8168], ["H", "2i", 0.05, 0.3102, 0.0048], ["H", "2i", 0.0931, 0.7506, 0.0395], ["H", "2i", 0.1114, 0.546, 0.7019], ["H", "2i", 0.1583, 0.7294, 0.3641], ["H", "2i", 0.1966, 0.8811, 0.51], ["H", "2i", 0.192, 0.1647, 0.6598], ["H", "2i", 0.2095, 0.4951, 1.0027], ["H", "2i", 0.308, 0.1034, 0.5248], ["H", "2i", 0.3493, 0.3454, 0.2539], ["H", "2i", 0.3427, 0.6742, 0.5887], ["H", "2i", 0.3615, 0.8167, 0.6375], ["H", "2i", 0.3576, 0.599, 0.9406], ["H", "2i", 0.3606, 0.4654, 0.8706], ["O", "2i", 0.0369, 0.9968, 0.6901], ["N", "2i", 0.2132, 0.466, 0.5101], ["N", "2i", 0.2596, 0.5838, 0.2484], ["N", "2i", 0.2736, 0.3468, 0.4681], ["N", "2i", 0.3078, 0.1104, 0.196], ["N", "2i", 0.4394, 0.0553, 0.2905], ["S", "2i", 0.1654, 0.0355, 0.032], ["S", "2i", 0.5106, 0.1746, 0.7757]], "relaxed_in": "r²SCAN+rVV10", "starting_structure": "a measured one from the Crystallography Open Database"}, "values": {"r²SCAN_gap_without_the_coupling_eV": 3.65, "r²SCAN_gap_with_the_coupling_eV": 3.65, "valence_top_at": "zone-boundary point k = (0.5, 0, −0.5)", "conduction_bottom_at": "near k = (−0.38, 0.25, 0.46)", "valence_spin_splitting_meV": 0, "valence_spin_splitting_coefficient_α_eV_Å": 0, "conduction_spin_splitting_meV": 0, "conduction_spin_splitting_coefficient_α_eV_Å": 0}, "ground_state": {"method": "r²SCAN+rVV10", "program": "dft", "energy_above_hull_meV_per_atom": 244, "magnetic_order": "none"}, "notes_on_the_results": {"notes": ["Without the coupling, neither edge is a threefold level that lies clear of the other bands, so no split-off energy is given.", "The remaining notes are on the crystal's structure and ground state.", "Its volume ends 8% smaller than in the measured structure from which it began. The calculation leaves out thermal and zero-point expansion."]}, "run_times": {"this_property": ["r²SCAN single point, 2 runs (68 atoms): 13 s (18 k-points) and 47 s (64 k-points) on 16 vCPUs (Intel Xeon).", "r²SCAN single point with band energies, 2 runs (68 atoms, 18 k-points): 23 s (bands at 46 k-points) and 67 s (bands at 97 k-points) on 16 vCPUs (Intel Xeon).", "r²SCAN+SOC single point with band energies (68 atoms, 18 k-points, with a search for the band edges over many further k-points): 51 s on 16 vCPUs (Intel Xeon).", "Together these used 54 vCPU-minutes."]}}